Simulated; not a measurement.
{"formula": "ZrO2", "space_group": "P2_1/c", "property": "a dopant's or impurity's charge states, levels and formation energy", "of": {"defect": "La on Zr's site"}, "series": ["Guests on Zr's site in ZrO2 (P2_1/c)", "La on Zr's site in different crystals"], "results": {"r²SCAN": {"method": {"name": "r²SCAN supercell at one k-point, searched from several starting structures in PBEsol, corrected for its size, and set against HSE06's band edges, with the energies of the states that are stable or nearly so from a larger supercell of 144 atoms", "program": "VASP 6.6.1 for the supercells and the alignment of the band edges, and our DFT code for the host's permittivities, gap in HSE06 and competing phases, with our own scripts for the search, the relaxations and the size correction", "known_error": "As it's run here, 23 levels of single acceptors were 0.20 eV from measured ones on average, or 48% of their mean depth, and mostly too deep. It gave no value for 1 more, which may be the harder ones. The tests of the method as it's run here weren't blind: the calculation, and our rules for which values count, were refined after results on those cases had been seen, though nothing was fitted to them. With earlier builds and no larger supercell, a blind test missed our pass mark on 15 acceptors, whose depths were 0.20 eV from measured ones on average (75% of the mean depth), and mostly too large. Formation energies were checked only for 8 interstitial 3d metals in Si, and were 0.43 eV (16%) from measured ones on average, and mostly too low.", "formation_energies": "They are VASP's, all raised by 0.05 eV, which is our DFT code's difference from it on single points at a charge of −1, each with its own elements. That is because VASP's PAW files here are lighter."}, "values": {"host_band_gap_in_HSE06_eV": 5.21, "stable_charges": [1, -1], "further_charges_may_be_stable": true, "transition_levels": [{"charges": "+1/-1", "above_valence_band_eV": 0.97, "below_conduction_band_eV": 4.24}], "formation_energy_with_fermi_level_at_valence_band_top_eV": {"+1": 1.86, "-1": 3.8}, "formation_energy_with_fermi_level_in_mid_gap_eV": 1.2, "growth_for_these_energies": {"favours_the_defect": "most", "chemical_potentials_from_elements_at_0_K_eV": {"La": -8.0, "Zr": -9.04}, "in_equilibrium_with": ["O₂ gas at 1000 K and 1 bar", "solid La₂Zr₂O₇ from the Materials Project"]}}, "bader_charges": {"method": "Bader's partition of r²SCAN's density in our DFT code, on VASP's structures and spins, in units of e. They are usually much smaller than formal charges.", "by_the_cell's_charge": {"+1": {"guest": 2.15, "atom_that_it_replaces": 2.69, "nearest_neighbours": [{"element": "O", "count": 7, "mean_charge": -1.25, "in_the_perfect_crystal": -1.35}]}, "−1": {"guest": 2.13, "atom_that_it_replaces": 2.69, "nearest_neighbours": [{"element": "O", "count": 7, "mean_charge": -1.34, "in_the_perfect_crystal": -1.35}]}}}, "second_code": {"method": "Our DFT code repeated the stable states in r²SCAN as single points on VASP's structures and spins, with its own PAW files and its own energies of the elements. It then searched each for a lower electronic state, with the spin free and the atoms held. The structures, the band edges, any change in a larger supercell and any hydrogen-like estimate are taken from the first calculation, so those aren't checked.", "levels_above_valence_band": {"(+1/−1)": {"VASP_eV": 0.97, "dft_eV": 0.99, "difference_as_percent_of_the_gap": 0.3}}, "formation_energy_from_the_elements_in_mid_gap": {"VASP_eV": 2.19, "dft_eV": 2.24, "difference_as_percent": 2.1}, "search_by_charge": {"+1": "It found no state more than 0.05 eV lower.", "−1": "It found no state more than 0.05 eV lower."}}}, "HSE06": {"method": {"name": "HSE06 supercell at one k-point, with the atoms relaxed from where r²SCAN left them after a search in PBEsol, and corrected for its size, with r²SCAN's changes of energy in a larger supercell of 144 atoms", "program": "Our DFT code, after the semilocal runs in VASP 6.6.1, with our own scripts for the search, the relaxations and the size correction", "known_error": "As it's run here, 22 levels of single acceptors were 0.12 eV from measured ones on average, or 29% of their mean depth. It gave no value for 2 more, which may be the harder ones. The tests of the method as it's run here weren't blind: the calculation, and our rules for which values count, were refined after results on those cases had been seen, though nothing was fitted to them."}, "values": {"host_band_gap_eV": 5.29, "stable_charges": [1, -1], "transition_levels": [{"charges": "+1/-1", "above_valence_band_eV": 1.06, "below_conduction_band_eV": 4.23}], "further_charges_may_be_stable": true}}, "DD-RSH-CAM": {"method": {"name": "DD-RSH-CAM supercell at one k-point, with the atoms relaxed from where r²SCAN left them after a search in PBEsol, and corrected for its size, with r²SCAN's changes of energy in a larger supercell of 144 atoms", "program": "Our DFT code, after the semilocal runs in VASP 6.6.1, with our own scripts for the search, the relaxations and the size correction", "known_error": "As it's run here, 20 levels of single acceptors were 0.53 eV from measured ones on average, or 122% of their mean depth, and mostly too deep. We count that as a miss. It gave no value for 4 more, which may be the harder ones. The tests of the method as it's run here weren't blind: the calculation, and our rules for which values count, were refined after results on those cases had been seen, though nothing was fitted to them."}, "values": {"host_band_gap_eV": 6.33, "stable_charges": [1, -1], "transition_levels": [{"charges": "+1/-1", "above_valence_band_eV": 1.73, "below_conduction_band_eV": 4.6}], "further_charges_may_be_stable": true}}}, "agreement": "The functionals r²SCAN, HSE06 and DD-RSH-CAM agree that this defect can turn positive (a donor level) or negative (an acceptor level), and that it is stable at a charge of +1 and −1. A level counts here however deep it is, and needn't dope the crystal. Further charges may be stable in each. The one level that can be compared is (+1/−1): r²SCAN, HSE06 and DD-RSH-CAM put it 19%, 20% and 27% of the way up their gaps, and differ by 8% of the gap. These results aren't independent: the hybrids start from r²SCAN's structures and spins, or from each other's, and try no other charge, and r²SCAN takes HSE06's band edges.", "formation_energy_from_the_elements_in_mid_gap": {"about": "The guest comes from its element at 0 K, and any atom that it replaces returns to its own, so no compound limits their chemical potentials. The Fermi level is in the middle of HSE06's gap, and each method has its own lowest charge there. The elements have r²SCAN's structures and magnetic orders in each method, but for weak moments and moves worth under 0.05 eV, and any change that r²SCAN found in a larger supercell is added in each. Unless it's noted otherwise, the r²SCAN and rev-vdW-DF2 values are VASP's, shifted by our DFT code's difference from it on single points in r²SCAN. The HSE06 value comes from the same code and supercells as its levels, with no dispersion forces. The rev-vdW-DF2 value comes from single points in VASP on r²SCAN's structures and spins, at each charge within 0.5 eV of the lowest in r²SCAN. HSE06's and rev-vdW-DF2's formation energies haven't been checked against measurements. HSE06's value rests on elemental La and Zr, and a hybrid is poorly suited to a metal with partly filled d bands.", "r²SCAN": {"program": "VASP, shifted towards our DFT code", "charge": -1, "energy_eV": 2.24}, "HSE06": {"program": "our DFT code", "charge": -1, "energy_eV": 2.13, "by_charge_with_fermi_level_at_valence_band_top_eV": {"+1": 2.66, "−1": 4.78}}, "rev-vdW-DF2": {"program": "VASP, shifted towards our DFT code", "charge": -1, "energy_eV": 2.0}, "agreement": {"on_the_sign": "they agree", "spread_eV": 0.24, "spread_as_percent_of_the_mean_size": 11}}, "explaining_quantities": {"about": "These are for the first supercell, and the charges that came out stable, except those whose energy is only an estimate. Each functional relaxes from the last one's structure, and stops once it's predicted to gain under 8 meV more (16 in r²SCAN, after its first step), so distances may be a few hundredths of an Å off its own minimum, or still the last one's. One k-point can split bonds that should be equal, by as much as 6% for a soft centre in a narrow gap, and so a splitting of that size doesn't show a real distortion. A guest's move off its site may be false too. Orbitals are Kohn–Sham ones at the supercell's one k-point, which misses the band edges, and count from that functional's own valence-band top with no correction for the cell's charge, so they aren't transition levels. The nearest atoms needn't all be bonded.", "host_band_edges_on_r²SCAN's_structure_with_the_mean_potentials_aligned": {"r²SCAN": {"valence_band_top_eV": 0.0, "conduction_band_bottom_eV": 4.15}, "HSE06": {"valence_band_top_eV": -0.7, "conduction_band_bottom_eV": 4.51}}, "host_static_permittivity_in_r²SCAN_principal_values": [16.5, 21.0, 22.8], "r²SCAN": {"moments_and_shares": "within VASP's atomic spheres", "nearest_atoms_of_the_replaced_atom_Å": {"O": [2.06, 2.07, 2.15, 2.16, 2.17, 2.26, 2.26]}, "by_charge": {"+1": {"nearest_atoms_Å": {"O": [2.25, 2.31, 2.35, 2.41, 2.43, 2.45, 2.48]}, "guest_off_its_site_Å": 0.17, "largest_move_of_a_host_atom_Å": 1.6, "the_cell's_moment_μB": 0, "highest_filled_orbital": {"eV": -0.04, "percent_on_the_guest": 1}, "lowest_empty_orbital": {"eV": 3.73, "percent_on_the_guest": 10}}, "-1": {"no_atom_moved_in_this_functional": true, "nearest_atoms_Å": {"O": [2.24, 2.26, 2.32, 2.4, 2.41, 2.42, 2.44]}, "guest_off_its_site_Å": 0.1, "largest_move_of_a_host_atom_Å": 0.25, "the_cell's_moment_μB": 0, "highest_filled_orbital": {"eV": -0.01, "percent_on_the_guest": 0}, "lowest_empty_orbital": {"eV": 4.35, "percent_on_the_guest": 1}}}}, "HSE06": {"moments_and_shares": "Hirshfeld's and Voronoi's, in our DFT code", "nearest_atoms_of_the_replaced_atom_Å": {"O": [2.06, 2.06, 2.15, 2.15, 2.17, 2.26, 2.27]}, "by_charge": {"+1": {"nearest_atoms_Å": {"O": [2.26, 2.31, 2.36, 2.41, 2.42, 2.43, 2.51]}, "guest_off_its_site_Å": 0.15, "largest_move_of_a_host_atom_Å": 1.61, "the_cell's_moment_μB": 0, "highest_filled_orbital": {"eV": -0.04, "percent_on_the_guest": 0}, "lowest_empty_orbital": {"eV": 5.19, "percent_on_the_guest": 10}}, "-1": {"nearest_atoms_Å": {"O": [2.25, 2.27, 2.32, 2.4, 2.41, 2.43, 2.44]}, "guest_off_its_site_Å": 0.1, "largest_move_of_a_host_atom_Å": 0.26, "the_cell's_moment_μB": 0, "highest_filled_orbital": {"eV": -0.03, "percent_on_the_guest": 0}, "lowest_empty_orbital": {"eV": 5.47, "percent_on_the_guest": 0}}}}, "DD-RSH-CAM": {"moments_and_shares": "Hirshfeld's and Voronoi's, in our DFT code", "nearest_atoms_of_the_replaced_atom_Å": {"O": [2.05, 2.07, 2.14, 2.14, 2.16, 2.27, 2.29]}, "by_charge": {"+1": {"nearest_atoms_Å": {"O": [2.26, 2.32, 2.35, 2.41, 2.42, 2.43, 2.51]}, "guest_off_its_site_Å": 0.14, "largest_move_of_a_host_atom_Å": 1.62, "the_cell's_moment_μB": 0, "highest_filled_orbital": {"eV": -0.04, "percent_on_the_guest": 0}, "lowest_empty_orbital": {"eV": 6.21, "percent_on_the_guest": 11}}, "-1": {"nearest_atoms_Å": {"O": [2.25, 2.27, 2.33, 2.39, 2.41, 2.44, 2.45]}, "guest_off_its_site_Å": 0.12, "largest_move_of_a_host_atom_Å": 0.27, "the_cell's_moment_μB": 0, "highest_filled_orbital": {"eV": -0.02, "percent_on_the_guest": 0}, "lowest_empty_orbital": {"eV": 6.52, "percent_on_the_guest": 0}}}}}, "structure": {"host": {"relaxed_in": "r²SCAN", "relaxed_by": "our DFT code", "cell": {"a": 5.153, "b": 5.225, "c": 5.33, "beta": 99.41}, "sites": [["Zr", "4e", 0.2239, 0.0421, 0.2903], ["O", "4e", 0.0504, 0.7427, 0.5221], ["O", "4e", 0.4311, 0.167, 0.6554]], "starting_structure": "a measured one from the Crystallography Open Database"}, "defect_in_r²SCAN": {"supercell_vectors_Å": [[6.014, -5.225, -5.27], [6.014, 5.225, -5.27], [3.43, 0.0, 10.51]], "the_16_nearest_atoms_from_the_guest_by_charge_Å": {"+1": [["O", 1.07, 1.87, -0.67], ["O", -0.9, -1.51, -1.51], ["O", 0.73, 0.72, 2.12], ["O", -1.31, -1.56, 1.29], ["O", -1.31, 1.2, -1.66], ["O", -1.74, 1.3, 1.12], ["O", 1.96, -0.9, -1.23], ["Zr", 2.46, -0.23, 2.43], ["Zr", 0.32, 2.33, -2.59], ["Zr", -2.41, -2.52, -0.38], ["Zr", -0.5, 2.3, 2.66], ["Zr", -2.78, -0.32, 2.23], ["Zr", -2.34, 2.71, -0.36], ["Zr", -1.93, -0.31, -3.02], ["O", 1.01, -3.42, -0.58], ["O", 1.24, -1.87, 2.84]], "-1": [["O", 1.93, -1.06, 0.42], ["O", 1.17, 1.79, -0.72], ["O", -0.82, -1.55, -1.52], ["O", 0.79, 0.76, 2.13], ["O", -1.71, 1.29, 1.12], ["O", -1.25, -1.61, 1.31], ["O", -1.26, 1.2, -1.71], ["Zr", 2.49, -0.37, 2.29], ["Zr", -2.32, -2.57, -0.39], ["Zr", 0.4, 2.28, -2.6], ["Zr", -2.7, -0.34, 2.25], ["Zr", -0.46, 2.25, 2.69], ["Zr", -2.26, 2.7, -0.37], ["Zr", -1.86, -0.37, -3.03], ["O", -3.45, -0.98, 0.29], ["O", 2.11, -1.87, -2.28]]}}}, "notes": {"on all the methods": ["Charges from +1 to −1 were calculated, in a supercell of 72 atoms whose images lie 9.6 Å apart. There, at one mean-value k-point, away from Γ, VASP relaxed 62 defect structures with PBEsol, and then, with r²SCAN, the best at each charge that the defect held. A relaxation stops, often at its first step in the second functional, once it is predicted to gain under 4 meV more in the first or 8 meV in the second (16 after its first step), and that gain is counted. One that runs out of steps may have up to 50 meV left. The size correction (after Kumagai and Oba) uses a static permittivity of 17 to 23 by axis. Of the structures in PBEsol, 16 began from random distortions, at charges of +1 and −1, and twelve of these came to no usable end. Where PBEsol left other forms near the best there, the lowest few were relaxed in r²SCAN too. Last, at +1, 16 in PBEsol began with two of the host's O atoms joined, which led to a lower state at a charge of +1. That stage, with its finds carried to nearby charges, lowered the first supercell's own state by 0.23 eV at +1.", "This La has no valence electron left to give once the defect's charge is −1, so at +1 the further holes are on the host's atoms.", "Only the nearest neighbours are listed, so longer bonds may be left out.", "Every value leaves out spin–orbit coupling, which in r²SCAN hardly changes the host's gap.", "The host was relaxed with its symmetry kept. On a coarser k-mesh that both codes took, VASP's gap with the supercell's PAW files differs from our DFT code's in HSE06 by +0.003 eV (+0.1%), and in DD-RSH-CAM by +0.014 eV (+0.2%).", "DD-RSH-CAM's share of exact exchange comes from the electronic permittivity in r²SCAN, and wasn't made self-consistent. Fitted to the screening in the random-phase approximation on r²SCAN's bands, its inverse range is 1.47 Å⁻¹.", "The search can still miss a lower structure. In 91 settled defects of a random sample, twelve further random starting structures at each charge that they held lowered the least energy at some Fermi level by over 0.1 eV in 11, in r²SCAN's first supercell. The median of those falls was 0.4 eV (17% of the gap), and the largest 1.9 eV. Counting unstable charges too, 27 of 424 states fell by over 0.1 eV. This record's values include no such further random structures.", "At a charge of +1, the search's last stage replaced its earlier state, for a gain of under 0.5 eV. That earlier state could still be the lower in a larger supercell or a hybrid.", "To scale any error here, 0.1 eV is 1.9% of this crystal's gap in HSE06. The tests and other runs of ours that the methods' notes cite mostly used earlier builds of the programs."], "on r²SCAN": ["Aligned by the mean electrostatic potential, HSE06's valence-band top lies 0.70 eV below r²SCAN's, and its conduction-band bottom 0.36 eV above r²SCAN's, whose gap is 4.15 eV with the supercell's settings. Unless it is said below, a deep level stays put while those edges move, so its depth changes by that edge's shift.", "With r²SCAN, VASP also relaxed the states that are stable or nearly so in a larger supercell, of 144 atoms whose images lie 12.5 Å apart, and corrected them likewise. That changed their energies by +0.06 eV at +1, −0.03 eV at 0 with the hole trapped and −0.07 eV at −1. The results include those changes, while the structures and the relaxation that follows a capture are the first cell's. Any other charge takes the change of the nearest one that was repeated without a trapped carrier. Counting from the valence-band top, the first cell alone gave (+1/−1) at 1.03 eV.", "The level (+1/−1) takes more than one electron at once, but there the charge 0 lies 0.02 eV higher with its hole self-trapped (and its self-interaction taken out), so near that a negative U isn't shown.", "At a charge of −1, it has 7 O at 2.24 to 2.44 Å, where Zr had 7 O at 2.05 to 2.27 Å. At a charge of +1, it has 7 O at 2.25 to 2.48 Å, where Zr had 7 O at 2.05 to 2.27 Å, and one O atom has moved 1.6 Å off its site, and two O have formed a bond of 1.49 Å.", "The following capture's numbers are only for information, and aren't settled, since one of its two states is never stable. At a charge of 0 the defect can capture an electron from the conduction-band bottom, which frees 4.26 eV. The atoms then move, by 3.1 amu^½ Å in mass-weighted distance, and give 1.21 eV to phonons, so the emission peaks at 3.05 eV. Of that relaxation, 0.28 eV is the correction for the cell's size, mostly for the ions' polarisation beyond it. The motion and its forces are only those within the cell. By the forces that set off that motion, the phonons' mean energy is 68 meV, and so the Huang–Rhys factor is 18. That makes the band 0.67 eV wide at half its height in the cold, and 0.73 eV at 300 K. The two states' parabolas cross 1.9 eV up, which is the classical barrier to capture without light. Any error in HSE06's gap passes into these energies. This capture is at the level (0/−1), 0.95 eV above the valence-band top and 4.26 eV below the conduction-band bottom. That isn't among the levels above, since the state at a charge of 0 misses being stable by 0.02 eV where it comes nearest. In that state the hole traps itself. It is shared by two O, which close from 2.44 to 2.14 Å and hold 44% and 34% of its orbital.", "Where La has a partly filled d or f shell, its levels are less sure, since r²SCAN misplaces such a shell.", "With the Fermi level at the valence-band top, the formation energy is 2.86 eV at a charge of 0. By these runs that charge is never stable.", "O₂ is taken as no richer than at 1000 K and 1 bar, and all else is at 0 K. With the Fermi level less than 1.40 eV below the conduction-band bottom its energy is below zero, so it would form until it had pushed the Fermi level back.", "HSE06 often makes so wide a gap too narrow, by a few tenths of an eV or, in the widest, by over 2 eV, so levels may lie further from one edge or both than is given, and one just inside the true gap may be missed. The edges' error also passes into the formation energies of charged states, and of those with a shallow or localised carrier.", "The chemical potentials rest on energies at 0 K in r²SCAN, by our DFT code, of the elements, the host and any competing phases, each relaxed within its symmetry and searched for lower magnetic states in small cells. Those phases were picked from lists of known and predicted crystals by earlier calculations and learned potentials' estimates, so one may have been missed. Unmeasured cells that seem to be only the host with a little of the guest weren't counted."], "on HSE06": ["Our DFT code then relaxed the perfect cell and three of the defect's structures in HSE06, on the same lattice. The perfect cell's atoms moved by up to 0.01 Å, which gained 0.04 eV, and the defect's structures were given the same moves beforehand. The valence-band top and the gap of 5.29 eV are HSE06's by our DFT code for the crystal's own cell, whose atoms were relaxed likewise, but on a k-mesh and with its symmetry kept. That widened the gap by 0.08 eV.", "At each structure's end our DFT code searched for a lower electronic state, with the net spin free. The atoms were held in that search, so it can miss a state that is lower only once they have moved. For the states that count it found none more than 0.03 eV lower.", "With r²SCAN, VASP also relaxed the states that are stable or nearly so in a larger supercell, of 144 atoms whose images lie 12.5 Å apart, and corrected them likewise. That changed their energies by +0.06 eV at +1, −0.03 eV at 0 and −0.07 eV at −1. HSE06 wasn't run in that cell, and its energies at those charges are given the same changes. Any other charge takes the change of the nearest one that was repeated without a trapped carrier. Where its own hole is spread and not trapped, that state takes the change of the one without it.", "As the Fermi level rises through the gap, the defect's charge goes from +1 to −1. (+1/−1) lies 1.06 eV above the valence-band top and 4.23 eV below the conduction-band bottom. It takes more than one electron at once (negative U), and there the charge 0 lies 0.31 eV higher.", "Counting from the valence-band top, the study from r²SCAN's energies, in HSE06's gap of 5.21 eV on r²SCAN's structure, has (+1/−1) at 0.97 eV.", "At a charge of −1, it has 7 O at 2.25 to 2.44 Å, where Zr had 7 O at 2.05 to 2.27 Å. At a charge of +1, it has 7 O at 2.26 to 2.51 Å, where Zr had 7 O at 2.05 to 2.27 Å, and one O atom has moved 1.6 Å off its site, and two O have formed a bond of 1.46 Å.", "The defect's own relaxation in HSE06 gained 0.05 eV at +1, 0.05 eV at 0 and 0.01 eV at −1.", "The following capture's numbers are only for information, and aren't settled, since one of its two states isn't counted as stable. At a charge of 0 the defect can capture an electron from the conduction-band bottom, which frees 4.54 eV. The atoms then move, by 3.1 amu^½ Å in mass-weighted distance, and give 1.55 eV to phonons, so the emission peaks at 2.99 eV. Of that relaxation, 0.25 eV is the correction for the cell's size, mostly for the ions' polarisation beyond it. The motion and its forces are only those within the cell. By the forces that set off that motion, the phonons' mean energy is 69 meV, and so the Huang–Rhys factor is 22. That makes the band 0.77 eV wide at half its height in the cold, and 0.83 eV at 300 K. The two states' parabolas cross 1.4 eV up, which is the classical barrier to capture without light. Any error in HSE06's gap passes into these energies. This capture is at the level (0/−1), 0.75 eV above the valence-band top and 4.54 eV below the conduction-band bottom. That isn't among the levels above, since the state at a charge of 0 misses being stable by 0.31 eV where it comes nearest. In that state, with one unpaired electron and 87% of the atoms' spin on two O, it has 7 O at 2.25 to 2.45 Å, where Zr had 7 O at 2.05 to 2.27 Å.", "Where La has a partly filled d or f shell, its levels are less sure, since its starting structures and spins come from semilocal functionals, and a hybrid too can misplace such a shell.", "HSE06 often makes so wide a gap too narrow, by a few tenths of an eV or, in the widest, by over 2 eV, so levels may lie further from one edge or both than is given, and one just inside the true gap may be missed.", "The search didn't go past a charge of +1, at which two O are bonded to each other. Such a state can often take a further hole, so a higher charge may be stable."], "on DD-RSH-CAM": ["Our DFT code then relaxed the perfect cell and three of the defect's structures in DD-RSH-CAM, on the same lattice. The perfect cell's atoms moved by up to 0.06 Å, which gained 0.17 eV, and the defect's structures were given the same moves beforehand. The valence-band top and the gap of 6.33 eV are DD-RSH-CAM's by our DFT code for the crystal's own cell, whose atoms were relaxed likewise, but on a k-mesh and with its symmetry kept. That widened the gap by 0.17 eV. DD-RSH-CAM's share of exact exchange falls from 100% at short range to 21% at long range, which is the inverse of the crystal's electronic permittivity, and is half way between at 0.3 Å. Where a band edge is made of d levels whose shell isn't full, DD-RSH-CAM's gap can be far too wide: by 1 to 3 eV in the monoxides from MnO to NiO (Liu et al., 2020, J. Phys.: Condens. Matter 32, 015502). In our tests it is 0.7 eV too wide in TiO₂, whose shell is empty, and in LiCoO₂, whose cobalt has no moment, it is 6.5 eV where HSE06 gives 4.2.", "At each structure's end our DFT code searched for a lower electronic state, with the net spin free. The atoms were held in that search, so it can miss a state that is lower only once they have moved. For the states that count it found none more than 0.03 eV lower.", "With r²SCAN, VASP also relaxed the states that are stable or nearly so in a larger supercell, of 144 atoms whose images lie 12.5 Å apart, and corrected them likewise. That changed their energies by +0.06 eV at +1, −0.03 eV at 0 and −0.07 eV at −1. DD-RSH-CAM wasn't run in that cell, and its energies at those charges are given the same changes. Any other charge takes the change of the nearest one that was repeated without a trapped carrier. Where its own hole is spread and not trapped, that state takes the change of the one without it.", "As the Fermi level rises through the gap, the defect's charge goes from +1 to −1. (+1/−1) lies 1.73 eV above the valence-band top and 4.60 eV below the conduction-band bottom. It takes more than one electron at once (negative U), and there the charge 0 lies 0.23 eV higher.", "Counting from the valence-band top, the study from r²SCAN's energies, in HSE06's gap of 5.2 eV, has (+1/−1) at 0.97 eV. That puts (+1/−1) 4.24 eV below HSE06's conduction-band bottom.", "At a charge of −1, it has 7 O at 2.25 to 2.45 Å, where Zr had 7 O at 2.05 to 2.30 Å. At a charge of +1, it has 7 O at 2.26 to 2.51 Å, where Zr had 7 O at 2.05 to 2.30 Å, and one O atom has moved 1.6 Å off its site, and two O have formed a bond of 1.43 Å.", "The defect's own relaxation in DD-RSH-CAM gained 0.07 eV at +1, 0.08 eV at 0 and 0.02 eV at −1.", "The following capture's numbers are only for information, and aren't settled, since one of its two states isn't counted as stable. At a charge of 0 the defect can capture an electron from the conduction-band bottom, which frees 4.83 eV. The atoms then move, by 3.1 amu^½ Å in mass-weighted distance, and give 1.61 eV to phonons, so the emission peaks at 3.22 eV. Of that relaxation, 0.24 eV is the correction for the cell's size, mostly for the ions' polarisation beyond it. The motion and its forces are only those within the cell. By the forces that set off that motion, the phonons' mean energy is 70 meV, and so the Huang–Rhys factor is 23. That makes the band 0.79 eV wide at half its height in the cold, and 0.85 eV at 300 K. The two states' parabolas cross 1.6 eV up, which is the classical barrier to capture without light. Any error in DD-RSH-CAM's gap passes into these energies. This capture is at the level (0/−1), 1.50 eV above the valence-band top and 4.83 eV below the conduction-band bottom. That isn't among the levels above, since the state at a charge of 0 misses being stable by 0.23 eV where it comes nearest. In that state, with one unpaired electron and 88% of the atoms' spin on two O, it has 7 O at 2.25 to 2.44 Å, where Zr had 7 O at 2.05 to 2.30 Å.", "Where La has a partly filled d or f shell, its levels are less sure, since its starting structures and spins come from semilocal functionals, and a hybrid too can misplace such a shell.", "The search didn't go past a charge of +1, at which two O are bonded to each other. Such a state can often take a further hole, so a higher charge may be stable."]}, "run_times": ["HSE06 single point, with a search for lower states, in our DFT code (72 atoms): 295 s on 8 vCPUs (AMD EPYC).", "HSE06 relaxation, with a search for lower states, in our DFT code, 2 runs (72 atoms): 188 to 364 s each on 8 vCPUs (AMD EPYC).", "HSE06 band edges of the host in our DFT code (12 atoms): 12 s on 16 vCPUs (AMD EPYC).", "HSE06 relaxation of the host's own cell in our DFT code (12 atoms): 41 s on 8 vCPUs (AMD EPYC).", "HSE06 band edges of the host in our DFT code (12 atoms): 31 s on 8 vCPUs (Intel Xeon).", "HSE06 relaxation, with a search for lower states, in our DFT code, 2 runs (72 atoms): 16 to 32 s each on one H200.", "DD-RSH-CAM single point, with a search for lower states, in our DFT code (72 atoms): 439 s on 8 vCPUs (AMD EPYC).", "DD-RSH-CAM relaxation, with a search for lower states, in our DFT code, 2 runs (72 atoms): 479 to 1,034 s each on 8 vCPUs (AMD EPYC, Intel Xeon).", "DD-RSH-CAM band edges of the host in our DFT code (12 atoms): 20 s on 16 vCPUs (AMD EPYC).", "DD-RSH-CAM relaxation of the host's own cell in our DFT code (12 atoms): 230 s on 8 vCPUs (Intel Xeon).", "DD-RSH-CAM band edges of the host in our DFT code (12 atoms): 51 s on 8 vCPUs (AMD EPYC).", "DD-RSH-CAM relaxation, with a search for lower states, in our DFT code, 2 runs (72 atoms): 25 to 42 s each on one H200.", "HSE06 single point, with a search for lower states, in our DFT code (72 atoms): 15 s on one H200.", "DD-RSH-CAM single point, with a search for lower states, in our DFT code (72 atoms): 12 s on one H200.", "HSE06 single point of a reference in our DFT code, 2 runs (2 to 4 atoms): 41 to 67 s each on 8 vCPUs (AMD EPYC).", "r²SCAN single point, with a search for lower states, in our DFT code, 3 runs (72 atoms): 36 to 60 s each on 8 vCPUs (AMD EPYC, Intel Xeon).", "r²SCAN single point of a reference in our DFT code, 2 runs (2 to 4 atoms): 5 to 8 s each on 8 vCPUs (AMD EPYC)."]}